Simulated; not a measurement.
{"formula": "Ba4Ge3S9Cl2", "space_group": "P6_3", "property": "relaxed structure and ground state", "method": {"name": "SCAN", "program": "VASP 6.6.1", "in_general": "The crystal is relaxed with density functional theory in VASP, a plane-wave PAW code, using SCAN, a meta-GGA functional, with spin. DFT starts from a learned potential's guess (PET-MAD or PET-OMat) where that lies near the starting structure, and from the starting structure too where the guess goes far. A few collinear magnetic orders are tried wherever a moment survives, and the relaxation keeps the starting symmetry unless such an order lowers it. All this is at 0 K, for perfectly ordered crystals, without zero-point energy, spin–orbit coupling, a Hubbard U or long-range dispersion forces. VASP gives the energies, forces and stresses, and our own optimiser moves the atoms and the cell, with the stress corrected for the finite cutoff."}, "structure": {"cell": {"a": 9.868, "c": 12.131}, "sites": [["Ba", "2b", "1/3", "2/3", 0], ["Ba", "6c", 0.0775, 0.3292, 0.6825], ["Ge", "6c", 0.1153, 0.4477, 0.3496], ["S", "6c", 0.069, 0.7478, 0.9384], ["S", "6c", 0.0847, 0.4239, 0.1719], ["S", "6c", 0.1167, 0.6655, 0.4122], ["Cl", "2a", 0, 0, 0.218], ["Cl", "2b", "1/3", "2/3", 0.7405]], "relaxed_in": "SCAN", "starting_structure": "a measured one from the Crystallography Open Database", "before_relaxation": {"space_group": "P6_3", "cell": {"a": 9.82, "c": 12.054}, "sites": [["Ba", "2b", "1/3", "2/3", 0], ["Ba", "6c", 0.0785, 0.329, 0.6831], ["Ge", "6c", 0.1159, 0.4481, 0.3511], ["S", "6c", 0.0699, 0.7499, 0.9385], ["S", "6c", 0.0866, 0.4256, 0.173], ["S", "6c", 0.1166, 0.6652, 0.4149], ["Cl", "2a", 0, 0, 0.2071], ["Cl", "2b", "1/3", "2/3", 0.7396]]}}, "values": {"volume_Å3_per_atom": 28.42, "density_g_per_cm3": 3.66, "formation_energy_eV_per_atom": -1.609, "band_gap_eV": 2.96, "least_direct_gap_eV": 3.02, "magnetic_order": "none"}, "measured": ["Measured at an unlisted temperature: a = 9.820 Å and c = 12.054 Å (Liu et al., Dalton Transactions, 2017; COD 7041862). The relaxed volume is 1.6% larger. In the measured cell, the relaxed fractional coordinates put every atom within 0.14 Å of its measured place."], "notes_on_the_results": {"notes": ["Relaxed Ba₄Ge₃S₉Cl₂: space group P6_3, 36 atoms in the primitive cell, 28.42 Å³ per atom, 3.66 g/cm³", "Neighbours: Ba1 has 1 Cl at 3.15 Å and 6 S (3 at 3.18 and 3 at 3.20 Å). Ba2 has 2 Cl at 2.97 and 3.09 Å and 7 S at 3.22 to 3.95 Å [1 more S at 4.54 Å]. Ge has 4 S at 2.16 to 2.28 Å [GeS₄ tetrahedron, angles 102 to 114°]. S1 has 1 Ge at 2.16 Å and 3 Ba (1 at 3.18, 1 at 3.22 and 1 at 3.57 Å). S2 has 1 Ge at 2.17 Å and 4 Ba at 3.20 to 3.58 Å. S3 has 2 Ge at 2.27 and 2.28 Å (110° apart) and 2 Ba at 3.40 and 3.95 Å. Cl1 has 3 Ba at 2.97 Å. Cl2 has 4 Ba (3 at 3.09 and 1 at 3.15 Å). The shortest Ge–Ge distance is 3.73 Å.", "Formation energy: −1.609 eV per atom, from bcc Ba (space group Im-3m), Ge (space group Fd-3m), orthorhombic S₈ (space group Fddd) and Cl₂ molecules.", "Magnetism: no moments survive from a start with parallel spins.", "Band gap (SCAN): 2.96 eV, indirect, from M to Γ. The least direct gap is 3.02 eV, at Γ."]}, "run_times": {"this_calculation": ["The learned potential PET-MAD, first guess at the structure, which DFT may not use (36 atoms): 14 s on 4 vCPUs (AMD EPYC).", "VASP, SCAN single point, 2 runs (36 atoms): 9.0 min (2×2×2 k-mesh, spin-polarised, light settings) and 9.4 min (3×3×3 k-mesh) on 16 vCPUs.", "The learned potential PET-OMat, finite-difference Hessian to precondition DFT's relaxation (36 atoms): 12 s on 4 vCPUs (AMD EPYC).", "VASP, SCAN relaxation (36 atoms, 2×2×2 k-mesh, 3 steps): 20 min on 16 vCPUs (Intel Xeon).", "VASP, SCAN single point with band energies (36 atoms, 18 k-points, bands at 61 k-points): 66 min on 16 vCPUs (Intel Xeon).", "Together these used 28 vCPU-hours."]}}